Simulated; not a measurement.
{"formula": "Pu3Co", "space_group": "Cmcm", "property": "surface energy and work function", "of": {"face": "(0 1 0)", "termination": "Pu, with 2 Pu at 0.70 Å beneath it as cut"}, "method": {"name": "r²SCAN on a slab", "program": "dft", "known_error": "In our r²SCAN tests on four faces of Fe and Ni, work functions were 0.25 to 1.0 eV too low, and Fe's mean surface energy matched measurement; other magnets' are untested."}, "notes": ["The slab was started in the crystal's magnetic order, and no other was tried at the face.", "Its f electrons can settle in other orbitals than the crystal's, which isn't checked directly. In our tests that moved a metal's surface energy by about 0.1 J/m², and made an oxide's far too high.", "The surface stress is rough: in our test on one face of a metal, it went from 0.8 to 1.9 N/m with the mesh and the thickness.", "The moments are sizes, for each element's outermost atoms, however deep those lie. Each is within a sphere whose radius is about 0.4 of its atom's shortest bond, so a change in that bond at the face changes the value by that alone.", "The cut breaks 31.1 Pu–Pu (3.38 to 3.50 Å) and 6.2 Pu–Co (3.60 Å) bonds per nm², for the two new faces together.", "The slab is bare and stoichiometric. A learned potential (PET-OMat) chose its cut and starting positions, from which r²SCAN relaxed it. A reconstruction may have been missed, and no other thickness was tried.", "The values leave out spin–orbit coupling.", "The remaining notes are on the crystal's structure and ground state.", "A partly filled 5f shell has several states in r²SCAN, and a calculation can end in one that is up to 0.1 eV per atom above the lowest, with another gap and another ranking of the magnetic orders. In our tests, r²SCAN's volumes for metals with moments on plutonium ran from 6% too small to 10% too large.", "The ground state's moments on plutonium are the spins alone, without the orbital moments that spin–orbit coupling brings. The real moments on plutonium, and their order, may be quite different, and in many such metals they vanish.", "DFT can miss strong correlation in the 5f bands of plutonium, so the real states at the Fermi level may be quite different.", "r²SCAN can give a metal moments that are too large, or that the real one lacks, and can choose the wrong order."], "caution": "The crystal's structure or ground state is in some doubt; see the notes after the results.", "structure": {"cell": {"a": 3.496, "b": 11.691, "c": 9.204}, "sites": [["Pu", "4c", 0, 0.0761, 0.25], ["Pu", "8f", 0, 0.3636, 0.0603], ["Co", "4c", 0, 0.7684, 0.25]], "relaxed_in": "r²SCAN", "starting_structure": "a measured one from the Crystallography Open Database", "slab": {"atoms": 16, "thickness_A": 11.7, "surface_cell": {"a": 3.5, "b": 9.2, "gamma": 90.0}}}, "values": {"surface_energy_J_per_m2": 0.83, "work_function_eV": 2.91, "tensile_surface_stress_averaged_over_directions_N_per_m": 0.1, "outer_atoms_move_out_from_slab_middle_A": {"Pu": -0.16}, "moment_within_spheres_of_topmost_atoms_μB": {"Pu": 5.19, "Co": 1.18}, "their_moment_within_spheres_in_the_crystal_μB": {"Pu": 4.96, "Co": 1.2}}, "ground_state": {"method": "r²SCAN", "program": "dft", "energy_above_hull_meV_per_atom": 0, "magnetic_order": "antiferromagnetic"}, "notes_on_the_results": {"notes": ["The remaining notes are on the crystal's structure and ground state.", "Its volume ends 7% larger and its cell's b ends 7% longer than in the measured structure from which it began, which is beyond the usual error."]}, "run_times": {"this_property": ["The learned potential PET-OMat, first guess at the structure, which DFT may not use (16 atoms): 11 s on 4 vCPUs (AMD EPYC).", "The learned potential PET-OMat, screening and relaxations of candidate slabs, 3 runs (at most 96 atoms): from 53 s (1 face) to 4.7 min (13 faces) on 16 vCPUs, summing to 7.2 min.", "r²SCAN relaxation in a fixed cell (16 atoms, 44 k-points, spin-polarised, cell with vacuum, 6 steps): 98 min on 4 vCPUs (Intel Xeon Platinum 8375C).", "r²SCAN relaxation in a fixed cell (48 atoms, 22 k-points, spin-polarised, cell with vacuum, 6 steps): 1.8 h on 32 vCPUs (Intel Xeon).", "r²SCAN relaxation in a fixed cell (48 atoms, 22 k-points, spin-polarised, cell with vacuum, 12 steps): 5.2 h on 16 vCPUs (AMD EPYC).", "r²SCAN single point (16 atoms, 96 k-points, spin-polarised, cell with vacuum): 49 s on one H100 GPU.", "r²SCAN single point, 2 runs (16 atoms, spin-polarised): 8.2 min (576 k-points) and 12 min (672 k-points) on 16 vCPUs (AMD EPYC).", "r²SCAN single point, 2 runs (48 atoms, 48 k-points, spin-polarised, cell with vacuum): 32 to 71 min each on 32 vCPUs (AMD EPYC).", "r²SCAN relaxation in a fixed cell, with its SCF unconverged, 2 runs (32 atoms, 44 k-points, spin-polarised, cell with vacuum): 23 to 37 min each on 16 vCPUs (AMD EPYC).", "r²SCAN relaxation in a fixed cell, with its SCF unconverged (48 atoms, 22 k-points, spin-polarised, cell with vacuum): 26 min on 32 vCPUs (AMD EPYC).", "r²SCAN relaxation in a fixed cell, out of memory, 2 runs (spin-polarised, cell with vacuum): 4 s (32 atoms, 44 k-points) and 4 s (48 atoms, 22 k-points) on 32 vCPUs (AMD EPYC).", "r²SCAN single point, with its SCF unconverged (48 atoms, 48 k-points, spin-polarised, cell with vacuum): 45 min on 32 vCPUs (AMD EPYC).", "r²SCAN single point, out of memory (48 atoms, 48 k-points, spin-polarised, cell with vacuum): 4 s on 32 vCPUs (AMD EPYC).", "Together these used 265 vCPU-hours and 49 s of an H100.", "These runs were for 4 cuts of its faces together."]}}